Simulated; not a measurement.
{"material": "Cd₀.₂₅Mg₀.₇₅S₀.₆₂₅Se₀.₃₇₅/In₀.₅Ga₀.₅As on InP(110)", "family": "junctions between semiconductors of different families", "design": {"substrate": "InP", "face": "110", "first": "Cd0.25Mg0.75S0.625Se0.375", "second": "In0.5Ga0.5As"}, "junction": "Cd₀.₂₅Mg₀.₇₅S₀.₆₂₅Se₀.₃₇₅/In₀.₅Ga₀.₅As on InP(110)", "substrate": "InP", "face": "110", "method": "VASP. Each layer is strained to the substrate's lattice and relaxed in r²SCAN+rVV10. Its band edges are HSE06's, plus the shift that spin–orbit coupling gives the valence edge in r²SCAN. A superlattice of the two, relaxed in r²SCAN, lines them up. An alloy's conduction edge is the centre of its lowest unfolded valley. Its valence edge comes from the centre of its cell's three top levels, split again by the standard three-band formula, with its parents' calculated splitting under this strain and the cell's own strength of spin–orbit coupling.", "check_against_measurements": {"summary": "Against 14 measured junctions between families, the barrier for holes missed by 0.38 eV on average and by up to 0.75. Ten have germanium or its tin alloy as one side, six of them from one laboratory, and all ten steps came out too large in size. Only two join a III–V to a II–VI, and both came out about 0.2 eV too small. The other two, with silicon and copper chloride, came out 0.6 eV too small, and silicon-rich layers were left out of these rules after that was seen. Ten were measured on (001), where the offset depends on the interface's make-up, and all were calculated on (110). Barriers for electrons missed by 0.34 on average, their changes were no better than predicting none, and the gaps weren't scored.", "properties": {"barrier for holes": {"bar": "missed, with values 0.38 eV off on average against a bar of 0.34, though its error in a change is 0.17 where predicting no change has 0.49", "least_change_taken_as_resolved": "0.65 eV"}}, "failed": {"barrier for electrons": "an error in a change of 0.34 eV, against a bar of 0.17 and 0.33 for predicting no change"}}, "limits": "The atoms are at rest and the interfaces abrupt. Each layer is taken as coherent and uniform, whether or not it could be grown so. This method's gaps are mostly too small, by up to about 0.3 eV in cubic III–V compounds, 0.5 in cubic II–VI ones and 0.9 in ZnO, so it can close a narrow gap that is really open. Real interfaces between families mix and dope each other, which is left out. Against the centre of the top levels in cells of 256 atoms, in r²SCAN without spin–orbit coupling, an alloy's valence edge was mostly within 0.04 eV, but up to 0.12 too low in alloys of very unlike anions, whose highest, partly localised level lay up to 0.18 above it. The small cell also mixes the valleys, so the conduction edge can lie 0.3 eV above the cell's lowest level, and is then uncertain by about 0.1.", "definition": "A barrier is the step in energy that a carrier meets in passing from the first layer into the second, as the mean of the superlattice's two interfaces. For electrons it is the second layer's conduction edge less the first's, and for holes the first layer's valence edge less the second's.", "barriers_eV": {"HSE06": {"electrons": -0.661, "holes": -1.714}, "HSE06 with spin–orbit coupling": {"electrons": -0.661, "holes": -1.771}}, "alignment_as_calculated": "of type I, with both carriers in the second layer", "first_layer": {"material": "Cd0.25Mg0.75S0.625Se0.375", "cell": "one special quasirandom structure of 32 atoms", "unstrained_a_by_Vegards_law_A": 5.805, "mean_strain_in_plane_percent": 1.38, "strain_along_growth_axis_percent": -1.29, "mean_tensile_stress_in_plane_GPa": 1.3, "mean_bond_lengths_A": {"Cd–S": 2.558, "Cd–Se": 2.639, "Mg–S": 2.471, "Mg–Se": 2.569}, "band_gap_eV": {"HSE06": 3.118, "HSE06 with spin–orbit coupling": 3.076}, "HSE06_valleys_above_conduction_edge_eV": {"Γ": [0.0], "X": [1.12, 1.13, 1.14], "Δ": [1.29, 1.29, 1.3], "L": [1.73, 1.72, 1.77, 1.78]}, "splitting_of_top_two_valence_bands_from_its_parents_under_this_strain_eV": 0.099, "small_cells_own_highest_level_above_the_valence_edge_eV": 0.062, "structure_before_relaxing": {"cell_A": [[8.323, 0.0, 0.0], [0.0, 11.77, 0.0], [0.0, 0.0, 8.142]], "symbols": ["Mg", "S", "Mg", "S", "Cd", "Se", "Cd", "S", "Mg", "S", "Mg", "S", "Cd", "S", "Mg", "S", "Mg", "Se", "Mg", "S", "Mg", "Se", "Cd", "S", "Mg", "S", "Mg", "Se", "Mg", "Se", "Mg", "Se"], "positions_A": [[0.0, 0.0, 1.018], [0.0, 1.471, 3.053], [2.081, 2.942, 3.053], [2.081, 4.414, 1.018], [0.0, 0.0, 5.089], [0.0, 1.471, 7.125], [2.081, 2.942, 7.125], [2.081, 4.414, 5.089], [0.0, 5.885, 1.018], [0.0, 7.356, 3.053], [2.081, 8.828, 3.053], [2.081, 10.299, 1.018], [0.0, 5.885, 5.089], [0.0, 7.356, 7.125], [2.081, 8.828, 7.125], [2.081, 10.299, 5.089], [4.161, 0.0, 1.018], [4.161, 1.471, 3.053], [6.242, 2.942, 3.053], [6.242, 4.414, 1.018], [4.161, 0.0, 5.089], [4.161, 1.471, 7.125], [6.242, 2.942, 7.125], [6.242, 4.414, 5.089], [4.161, 5.885, 1.018], [4.161, 7.356, 3.053], [6.242, 8.828, 3.053], [6.242, 10.299, 1.018], [4.161, 5.885, 5.089], [4.161, 7.356, 7.125], [6.242, 8.828, 7.125], [6.242, 10.299, 5.089]]}, "structure_after_relaxing": {"cell_A": [[8.323, 0.0, 0.0], [0.0, 11.77, 0.0], [0.0, 0.0, 8.103]], "symbols": ["Mg", "S", "Mg", "S", "Cd", "Se", "Cd", "S", "Mg", "S", "Mg", "S", "Cd", "S", "Mg", "S", "Mg", "Se", "Mg", "S", "Mg", "Se", "Cd", "S", "Mg", "S", "Mg", "Se", "Mg", "Se", "Mg", "Se"], "positions_A": [[0.065, -0.029, 1.104], [0.019, 1.563, 2.98], [2.023, 3.0, 3.021], [2.065, 4.537, 1.101], [0.055, -0.038, 4.98], [0.018, 1.479, 7.139], [2.104, 3.084, 7.109], [2.121, 4.476, 4.981], [0.008, 5.909, 1.035], [0.025, 7.406, 2.981], [2.088, 8.775, 3.019], [2.06, 10.266, 1.038], [0.006, 5.91, 5.054], [0.028, 7.372, 7.153], [2.025, 8.837, 7.107], [2.116, 10.201, 5.04], [4.092, -0.094, 1.043], [4.139, 1.517, 3.034], [6.297, 2.961, 3.014], [6.261, 4.529, 1.099], [4.091, -0.09, 5.033], [4.147, 1.42, 7.094], [6.224, 3.055, 7.105], [6.207, 4.467, 4.975], [4.158, 5.851, 1.095], [4.136, 7.353, 3.033], [6.232, 8.663, 3.015], [6.259, 10.281, 1.037], [4.16, 5.858, 4.983], [4.135, 7.322, 7.096], [6.298, 8.723, 7.112], [6.208, 10.214, 5.041]]}}, "second_layer": {"material": "In0.5Ga0.5As", "cell": "one special quasirandom structure of 32 atoms", "unstrained_a_by_Vegards_law_A": 5.869, "mean_strain_in_plane_percent": 0.27, "strain_along_growth_axis_percent": -0.22, "mean_tensile_stress_in_plane_GPa": 0.4, "mean_bond_lengths_A": {"Ga–As": 2.471, "In–As": 2.623}, "band_gap_eV": {"HSE06": 0.742, "HSE06 with spin–orbit coupling": 0.644}, "HSE06_valleys_above_conduction_edge_eV": {"Γ": [0.0], "L": [0.81, 0.81, 0.86, 0.86], "X": [1.34, 1.34, 1.24], "Δ": [1.37, 1.37, 1.27]}, "splitting_of_top_two_valence_bands_from_its_parents_under_this_strain_eV": 0.02, "small_cells_own_highest_level_above_the_valence_edge_eV": 0.019, "structure_before_relaxing": {"cell_A": [[8.323, 0.0, 0.0], [0.0, 11.77, 0.0], [0.0, 0.0, 8.286]], "symbols": ["In", "As", "In", "As", "Ga", "As", "In", "As", "In", "As", "In", "As", "In", "As", "Ga", "As", "Ga", "As", "In", "As", "Ga", "As", "Ga", "As", "In", "As", "Ga", "As", "Ga", "As", "Ga", "As"], "positions_A": [[0.0, 0.0, 1.036], [0.0, 1.471, 3.107], [2.081, 2.942, 3.107], [2.081, 4.414, 1.036], [0.0, 0.0, 5.179], [0.0, 1.471, 7.251], [2.081, 2.942, 7.251], [2.081, 4.414, 5.179], [0.0, 5.885, 1.036], [0.0, 7.356, 3.107], [2.081, 8.828, 3.107], [2.081, 10.299, 1.036], [0.0, 5.885, 5.179], [0.0, 7.356, 7.251], [2.081, 8.828, 7.251], [2.081, 10.299, 5.179], [4.161, 0.0, 1.036], [4.161, 1.471, 3.107], [6.242, 2.942, 3.107], [6.242, 4.414, 1.036], [4.161, 0.0, 5.179], [4.161, 1.471, 7.251], [6.242, 2.942, 7.251], [6.242, 4.414, 5.179], [4.161, 5.885, 1.036], [4.161, 7.356, 3.107], [6.242, 8.828, 3.107], [6.242, 10.299, 1.036], [4.161, 5.885, 5.179], [4.161, 7.356, 7.251], [6.242, 8.828, 7.251], [6.242, 10.299, 5.179]]}, "structure_after_relaxing": {"cell_A": [[8.323, 0.0, 0.0], [0.0, 11.77, 0.0], [0.0, 0.0, 8.281]], "symbols": ["In", "As", "In", "As", "Ga", "As", "In", "As", "In", "As", "In", "As", "In", "As", "Ga", "As", "Ga", "As", "In", "As", "Ga", "As", "Ga", "As", "In", "As", "Ga", "As", "Ga", "As", "Ga", "As"], "positions_A": [[-0.034, -0.052, 1.0], [0.004, 1.36, 3.213], [2.123, 2.888, 3.148], [2.076, 4.416, 1.04], [-0.037, -0.041, 5.214], [-0.106, 1.476, 7.14], [2.116, 2.894, 7.21], [2.19, 4.537, 5.178], [-0.042, 5.935, 0.994], [-0.109, 7.472, 3.103], [2.115, 8.875, 3.14], [2.186, 10.3, 0.93], [-0.036, 5.94, 5.213], [0.004, 7.585, 7.244], [2.118, 8.893, 7.208], [2.077, 10.409, 5.279], [4.2, -0.072, 0.997], [4.163, 1.245, 3.101], [6.204, 2.881, 3.141], [6.24, 4.295, 0.927], [4.193, -0.057, 5.207], [4.263, 1.361, 7.243], [6.201, 2.885, 7.206], [6.134, 4.416, 5.281], [4.198, 5.929, 1.001], [4.269, 7.358, 3.21], [6.205, 8.868, 3.143], [6.14, 10.193, 1.037], [4.2, 5.941, 5.216], [4.164, 7.47, 7.145], [6.211, 8.88, 7.214], [6.24, 10.302, 5.179]]}}, "superlattice_before_relaxing": {"cell_A": [[8.323, 0.0, 0.0], [0.0, 11.77, 0.0], [0.0, 0.0, 32.769]], "symbols": ["Mg", "S", "Mg", "S", "Cd", "Se", "Cd", "S", "Mg", "S", "Mg", "S", "Cd", "S", "Mg", "S", "Mg", "Se", "Mg", "S", "Mg", "Se", "Cd", "S", "Mg", "S", "Mg", "Se", "Mg", "Se", "Mg", "Se", "Mg", "S", "Mg", "S", "Cd", "Se", "Cd", "S", "Mg", "S", "Mg", "S", "Cd", "S", "Mg", "S", "Mg", "Se", "Mg", "S", "Mg", "Se", "Cd", "S", "Mg", "S", "Mg", "Se", "Mg", "Se", "Mg", "Se", "In", "As", "In", "As", "Ga", "As", "In", "As", "In", "As", "In", "As", "In", "As", "Ga", "As", "Ga", "As", "In", "As", "Ga", "As", "Ga", "As", "In", "As", "Ga", "As", "Ga", "As", "Ga", "As", "In", "As", "In", "As", "Ga", "As", "In", "As", "In", "As", "In", "As", "In", "As", "Ga", "As", "Ga", "As", "In", "As", "Ga", "As", "Ga", "As", "In", "As", "Ga", "As", "Ga", "As", "Ga", "As"], "positions_A": [[0.065, 11.741, 1.104], [0.019, 1.563, 2.98], [2.023, 3.0, 3.021], [2.065, 4.537, 1.101], [0.055, 11.732, 4.98], [0.018, 1.479, 7.139], [2.104, 3.084, 7.109], [2.121, 4.476, 4.981], [0.008, 5.909, 1.035], [0.025, 7.406, 2.981], [2.088, 8.775, 3.019], [2.06, 10.266, 1.038], [0.006, 5.91, 5.054], [0.028, 7.372, 7.153], [2.025, 8.837, 7.107], [2.116, 10.201, 5.04], [4.092, 11.676, 1.043], [4.139, 1.517, 3.034], [6.297, 2.961, 3.014], [6.261, 4.529, 1.099], [4.091, 11.68, 5.033], [4.147, 1.42, 7.094], [6.224, 3.055, 7.105], [6.207, 4.467, 4.975], [4.158, 5.851, 1.095], [4.136, 7.353, 3.033], [6.232, 8.663, 3.015], [6.259, 10.281, 1.037], [4.16, 5.858, 4.983], [4.135, 7.322, 7.096], [6.298, 8.723, 7.112], [6.208, 10.214, 5.041], [0.065, 11.741, 9.208], [0.019, 1.563, 11.083], [2.023, 3.0, 11.124], [2.065, 4.537, 9.204], [0.055, 11.732, 13.084], [0.018, 1.479, 15.242], [2.104, 3.084, 15.212], [2.121, 4.476, 13.084], [0.008, 5.909, 9.139], [0.025, 7.406, 11.084], [2.088, 8.775, 11.122], [2.06, 10.266, 9.141], [0.006, 5.91, 13.157], [0.028, 7.372, 15.256], [2.025, 8.837, 15.21], [2.116, 10.201, 13.143], [4.092, 11.676, 9.146], [4.139, 1.517, 11.138], [6.297, 2.961, 11.118], [6.261, 4.529, 9.202], [4.091, 11.68, 13.136], [4.147, 1.42, 15.197], [6.224, 3.055, 15.208], [6.207, 4.467, 13.079], [4.158, 5.851, 9.198], [4.136, 7.353, 11.136], [6.232, 8.663, 11.118], [6.259, 10.281, 9.14], [4.16, 5.858, 13.086], [4.135, 7.322, 15.199], [6.298, 8.723, 15.215], [6.208, 10.214, 13.145], [8.289, 11.718, 17.207], [0.004, 1.36, 19.42], [2.123, 2.888, 19.354], [2.076, 4.416, 17.247], [8.286, 11.729, 21.42], [8.217, 1.476, 23.346], [2.116, 2.894, 23.416], [2.19, 4.537, 21.384], [8.28, 5.935, 17.201], [8.214, 7.472, 19.309], [2.115, 8.875, 19.346], [2.186, 10.3, 17.137], [8.287, 5.94, 21.419], [0.004, 7.585, 23.451], [2.118, 8.893, 23.414], [2.077, 10.409, 21.485], [4.2, 11.698, 17.204], [4.163, 1.245, 19.307], [6.204, 2.881, 19.347], [6.24, 4.295, 17.133], [4.193, 11.713, 21.414], [4.263, 1.361, 23.45], [6.201, 2.885, 23.412], [6.134, 4.416, 21.488], [4.198, 5.929, 17.207], [4.269, 7.358, 19.417], [6.205, 8.868, 19.349], [6.14, 10.193, 17.244], [4.2, 5.941, 21.422], [4.164, 7.47, 23.351], [6.211, 8.88, 23.42], [6.24, 10.302, 21.385], [8.289, 11.718, 25.488], [0.004, 1.36, 27.701], [2.123, 2.888, 27.636], [2.076, 4.416, 25.528], [8.286, 11.729, 29.702], [8.217, 1.476, 31.628], [2.116, 2.894, 31.698], [2.19, 4.537, 29.666], [8.28, 5.935, 25.482], [8.214, 7.472, 27.59], [2.115, 8.875, 27.628], [2.186, 10.3, 25.418], [8.287, 5.94, 29.701], [0.004, 7.585, 31.732], [2.118, 8.893, 31.696], [2.077, 10.409, 29.767], [4.2, 11.698, 25.485], [4.163, 1.245, 27.589], [6.204, 2.881, 27.629], [6.24, 4.295, 25.415], [4.193, 11.713, 29.695], [4.263, 1.361, 31.731], [6.201, 2.885, 31.694], [6.134, 4.416, 29.769], [4.198, 5.929, 25.488], [4.269, 7.358, 27.698], [6.205, 8.868, 27.631], [6.14, 10.193, 25.525], [4.2, 5.941, 29.704], [4.164, 7.47, 31.632], [6.211, 8.88, 31.701], [6.24, 10.302, 29.667]]}, "superlattice_after_relaxing": {"cell_A": [[8.323, 0.0, 0.0], [0.0, 11.77, 0.0], [0.0, 0.0, 32.769]], "symbols": ["Mg", "S", "Mg", "S", "Cd", "Se", "Cd", "S", "Mg", "S", "Mg", "S", "Cd", "S", "Mg", "S", "Mg", "Se", "Mg", "S", "Mg", "Se", "Cd", "S", "Mg", "S", "Mg", "Se", "Mg", "Se", "Mg", "Se", "Mg", "S", "Mg", "S", "Cd", "Se", "Cd", "S", "Mg", "S", "Mg", "S", "Cd", "S", "Mg", "S", "Mg", "Se", "Mg", "S", "Mg", "Se", "Cd", "S", "Mg", "S", "Mg", "Se", "Mg", "Se", "Mg", "Se", "In", "As", "In", "As", "Ga", "As", "In", "As", "In", "As", "In", "As", "In", "As", "Ga", "As", "Ga", "As", "In", "As", "Ga", "As", "Ga", "As", "In", "As", "Ga", "As", "Ga", "As", "Ga", "As", "In", "As", "In", "As", "Ga", "As", "In", "As", "In", "As", "In", "As", "In", "As", "Ga", "As", "Ga", "As", "In", "As", "Ga", "As", "Ga", "As", "In", "As", "Ga", "As", "Ga", "As", "Ga", "As"], "positions_A": [[0.057, 11.693, 1.022], [0.02, 1.46, 2.94], [2.027, 2.883, 2.991], [2.071, 4.421, 1.058], [0.054, 11.602, 4.919], [0.016, 1.346, 7.075], [2.106, 2.948, 7.046], [2.122, 4.365, 4.933], [-0.012, 5.785, 1.016], [0.018, 7.28, 2.961], [2.097, 8.634, 2.951], [2.077, 10.209, 1.009], [0.002, 5.797, 5.033], [0.027, 7.273, 7.112], [2.035, 8.722, 7.031], [2.119, 10.07, 4.96], [4.099, 11.644, 0.97], [4.135, 1.409, 3.015], [6.29, 2.838, 2.945], [6.243, 4.338, 0.951], [4.087, 11.549, 4.989], [4.146, 1.278, 7.056], [6.218, 2.92, 7.014], [6.203, 4.351, 4.89], [4.166, 5.775, 0.989], [4.144, 7.217, 2.975], [6.228, 8.533, 2.929], [6.242, 10.217, 0.976], [4.159, 5.74, 4.932], [4.141, 7.21, 7.032], [6.295, 8.622, 7.045], [6.202, 10.088, 4.952], [0.07, 11.609, 9.142], [0.021, 1.448, 10.998], [2.03, 2.871, 11.044], [2.068, 4.414, 9.132], [0.056, 11.602, 12.99], [0.009, 1.374, 15.13], [2.135, 2.96, 15.152], [2.127, 4.342, 12.994], [0.008, 5.782, 9.072], [0.027, 7.283, 11.013], [2.099, 8.637, 11.012], [2.067, 10.147, 9.056], [0.008, 5.774, 13.088], [0.012, 7.366, 15.122], [2.05, 8.768, 15.05], [2.126, 10.095, 12.99], [4.097, 11.552, 9.125], [4.146, 1.395, 11.124], [6.3, 2.843, 11.02], [6.262, 4.404, 9.105], [4.095, 11.549, 13.123], [4.165, 1.233, 15.249], [6.198, 2.943, 15.101], [6.204, 4.346, 12.959], [4.162, 5.722, 9.122], [4.143, 7.223, 11.06], [6.234, 8.539, 11.061], [6.261, 10.16, 9.085], [4.161, 5.714, 12.999], [4.156, 7.276, 15.059], [6.279, 8.72, 15.21], [6.206, 10.104, 13.076], [8.312, 11.708, 17.384], [0.002, 1.495, 19.486], [2.116, 3.022, 19.38], [2.076, 4.493, 17.229], [8.282, 11.864, 21.495], [8.216, 1.609, 23.419], [2.111, 3.03, 23.474], [2.191, 4.659, 21.427], [8.302, 6.004, 17.309], [8.215, 7.617, 19.351], [2.109, 9.023, 19.416], [2.177, 10.307, 17.145], [8.287, 6.057, 21.454], [0.002, 7.702, 23.493], [2.113, 9.018, 23.49], [2.074, 10.541, 21.563], [4.162, 11.687, 17.382], [4.157, 1.379, 19.371], [6.205, 3.015, 19.407], [6.246, 4.438, 17.213], [4.189, 11.85, 21.479], [4.258, 1.497, 23.507], [6.199, 3.015, 23.493], [6.131, 4.538, 21.559], [4.182, 5.976, 17.393], [4.265, 7.516, 19.506], [6.208, 9.026, 19.432], [6.137, 10.25, 17.316], [4.199, 6.069, 21.492], [4.162, 7.595, 23.423], [6.212, 9.003, 23.492], [6.238, 10.433, 21.473], [8.292, 11.848, 25.559], [0.006, 1.484, 27.774], [2.125, 3.014, 27.704], [2.073, 4.544, 25.594], [8.286, 11.879, 29.794], [8.217, 1.55, 31.775], [2.092, 2.976, 31.674], [2.191, 4.692, 29.72], [8.279, 6.064, 25.538], [8.214, 7.613, 27.641], [2.116, 9.012, 27.722], [2.184, 10.424, 25.498], [8.295, 6.096, 29.758], [0.004, 7.581, 31.892], [2.085, 8.912, 31.735], [2.078, 10.536, 29.882], [4.195, 11.827, 25.53], [4.162, 1.368, 27.624], [6.205, 3.007, 27.716], [6.238, 4.423, 25.499], [4.194, 11.867, 29.739], [4.26, 1.511, 31.743], [6.221, 2.982, 31.715], [6.145, 4.57, 29.844], [4.194, 6.056, 25.562], [4.27, 7.492, 27.766], [6.203, 9.006, 27.68], [6.139, 10.327, 25.581], [4.202, 6.105, 29.794], [4.163, 7.517, 31.794], [6.24, 8.879, 31.636], [6.242, 10.432, 29.712]]}, "run_times": ["r²SCAN+rVV10 relaxation of a strained layer in VASP, 2 runs (32 atoms): 1,420 to 1,736 s each on 16 vCPUs (AMD EPYC, Intel Xeon).", "r²SCAN and HSE06 levels of a strained layer in VASP, 2 runs (32 atoms): 1,606 to 3,042 s each on 16 vCPUs (AMD EPYC, Intel Xeon).", "r²SCAN levels of a strained layer, without and with spin–orbit coupling, in VASP, 2 runs (32 atoms): 415 to 691 s each on 16 vCPUs (AMD EPYC, Intel Xeon).", "r²SCAN relaxation of the superlattice in VASP (128 atoms): 4,323 s on 60 vCPUs (Intel Xeon)."]}